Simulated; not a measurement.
{"formula": "ScNiIrSi2", "space_group": "I-4m2", "property": "relaxed structure and formation energy", "method": {"name": "r²SCAN", "program": "dft", "known_error": "On magnetic metals in our tests, it missed measured formation enthalpies by 0.08 eV per atom and volumes by 2% on average. Its competing phases and elements may have used any of our builds. Put on one zero, their energies agreed within 0.13 meV per atom in nine of ten, but about one magnetic run in fifty ended in another state."}, "notes": ["A learned potential took the relaxation's first steps, and DFT finished it. No distortion of lower symmetry was looked for, except any that an order of spins or orbitals brings, so the crystal may be unstable against one.", "The values with spin–orbit coupling rest on a further run, with no atom moved and the spins started along c. All the others leave it out.", "The hull is built from a list of measured and predicted phases of these elements, in the same method. Most of those were relaxed by a learned potential and then loosely by DFT, which in a few left the potential's cell as it was.", "In our tests the cohesive energies of 22 transition metals missed by 0.4 eV per atom on average, and a compound carries its elements' errors in proportion.", "The states at the Fermi level are averaged over about 0.1 eV.", "The formation energy is relative to hcp Sc (ferromagnetic in r²SCAN, unlike the real metal; the moments lower that metal by about 40 meV per Sc atom), ferromagnetic fcc Ni, fcc Ir and diamond Si.", "Our list of phases has no other structure of this formula, so none was compared."], "caution": "Some of these results are doubtful; see the notes after them.", "values": {"formation_energy_eV_per_atom": -0.908, "energy_above_hull_meV_per_atom": 33, "cohesive_energy_eV_per_atom": 5.94, "band_gap_eV": 0.0, "states_at_fermi_level_per_eV_per_atom": 0.45, "unenhanced_sommerfeld_coefficient_mJ_per_K2_per_mol_of_atoms": 1.05, "density_g_per_cm3": 7.96, "volume_Å3_per_atom": 14.69, "magnetic_order": "antiferromagnetic", "kind_of_order_is_decided_in_this_method": true, "net_moment_μB_per_formula_unit": 0.0, "formation_energy_with_spin_orbit_eV_per_atom": -0.902, "band_gap_with_spin_orbit_eV": 0.0, "states_at_fermi_level_with_spin_orbit_per_eV_per_atom": 0.46, "dimensions_of_bonding": 3, "is_polar": false, "nearest_neighbours_Å": {"Si–Si": 2.31, "Ir–Si": 2.33, "Ni–Si": 2.33, "Sc–Si": 2.96}, "neighbours": {"Sc": "8 Si at 2.96 Å, 4 Ni at 3.13 Å and 4 Ir at 3.13 Å", "Ni": "4 Si at 2.33 Å, 4 Ir at 2.73 Å and 4 Sc at 3.13 Å [distorted cuboctahedron]", "Ir": "4 Si at 2.33 Å, 4 Ni at 2.73 Å and 4 Sc at 3.13 Å [distorted cuboctahedron]", "Si": "1 Si at 2.31 Å, 2 Ni at 2.33 Å, 2 Ir at 2.33 Å and 4 Sc at 2.96 Å"}, "shortest_distances_of_other_pairs_Å": {"Sc–Sc": 3.86, "Ni–Ni": 3.86, "Ir–Ir": 3.86}, "lowest_mixture_of_other_formulas": [{"formula": "Sc2Ni3IrSi4", "space_group": "P-4m2", "share_of_atoms": 0.667, "formation_energy_eV_per_atom": -0.884, "structure_is_from": "Alexandria"}, {"formula": "ScIr2Si2", "space_group": "I4/mmm", "share_of_atoms": 0.333, "formation_energy_eV_per_atom": -1.058, "structure_is_by_analogy": true}], "energy_above_that_mixture_meV_per_atom": 33}, "structure": {"cell": {"a": 3.856, "c": 9.878}, "sites": [["Sc", "2a", 0, 0, 0], ["Ni", "2c", 0, 0.5, 0.25], ["Ir", "2d", 0, 0.5, 0.75], ["Si", "4e", 0, 0, 0.383]], "relaxed_in": "r²SCAN", "before_relaxation": {"source": "a calculated one from the Open Quantum Materials Database", "space_group": "I-4m2", "cell": {"a": 3.873, "c": 9.96}, "sites": [["Sc", "2a", 0, 0, 0], ["Ni", "2c", 0, 0.5, 0.25], ["Ir", "2d", 0, 0.5, 0.75], ["Si", "4e", 0, 0, 0.3841]]}}, "notes_on_the_results": {"notes": ["DFT often gives a metal weak moments that the real one lacks, so this one's may not be real."]}, "run_times": {"relaxation_and_ground_state": ["The learned potential PET-OMat, first guess at the structure, which DFT may not use (5 atoms): 9 s on 4 vCPUs (AMD EPYC).", "r²SCAN single point, 11 runs: from 6 s (5 atoms, 512 k-points, light settings) to 29 s (10 atoms, 256 k-points, spin-polarised, light settings) on 4 vCPUs (AMD EPYC), summing to 2.6 min.", "r²SCAN single point, 2 runs (10 atoms, spin-polarised): 20 s (600 k-points) and 23 s (288 k-points, light settings) on 16 vCPUs (AMD EPYC).", "r²SCAN relaxation (5 atoms, 512 k-points, 5 steps): 10 s on 4 vCPUs (AMD EPYC).", "r²SCAN relaxation, 2 runs (spin-polarised): 17 s (5 atoms, 1,200 k-points, 5 steps) and 34 s (10 atoms, 600 k-points, 6 steps) on 16 vCPUs (AMD EPYC).", "r²SCAN single point with band energies (10 atoms, 600 k-points, bands at 266 k-points, spin-polarised): 43 s on 16 vCPUs (AMD EPYC).", "r²SCAN single point with density of states (10 atoms, 162 k-points, 1,296-point k-mesh for the density of states, spin-polarised): 23 s on 16 vCPUs (AMD EPYC).", "r²SCAN+SOC single point with density of states (10 atoms, 162 k-points, 1,296-point k-mesh for the density of states): 60 s on 16 vCPUs (AMD EPYC).", "Together these used 71 vCPU-minutes."]}}